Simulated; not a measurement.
{"formula": "Hf2MnGa", "space_group": "P4/mmm", "property": "relaxed structure and formation energy", "method": {"name": "r²SCAN", "program": "dft", "known_error": "On alloys and other crystals with few anions or none in our tests, it missed measured formation enthalpies by 0.05 eV per atom and volumes by 1.5% on average. Its competing phases and elements may have used any of our builds. Put on one zero, their energies agreed within 0.13 meV per atom in nine of ten, but about one magnetic run in fifty ended in another state."}, "notes": ["A learned potential took the relaxation's first steps, and DFT finished it. No distortion of lower symmetry was looked for, except any that an order of spins or orbitals brings, so the crystal may be unstable against one.", "The values with spin–orbit coupling rest on a further run, with no atom moved. All the others leave it out.", "The hull is built from a list of measured and predicted phases of these elements, in the same method. Most of those were relaxed by a learned potential and then loosely by DFT, which in a few left the potential's cell as it was.", "In our tests the cohesive energies of 22 transition metals missed by 0.4 eV per atom on average, and a compound carries its elements' errors in proportion.", "The states at the Fermi level are averaged over about 0.1 eV.", "The formation energy is relative to hcp Hf, antiferromagnetic δ-Mn (lower in r²SCAN than its usual form) and α-Ga.", "Our list of phases has no other structure of this formula, so none was compared."], "values": {"formation_energy_eV_per_atom": -0.289, "energy_above_hull_meV_per_atom": 115, "cohesive_energy_eV_per_atom": 4.99, "band_gap_eV": 0.0, "states_at_fermi_level_per_eV_per_atom": 0.19, "unenhanced_sommerfeld_coefficient_mJ_per_K2_per_mol_of_atoms": 0.44, "density_g_per_cm3": 11.9, "volume_Å3_per_atom": 16.8, "magnetic_order": "none", "formation_energy_with_spin_orbit_eV_per_atom": -0.294, "band_gap_with_spin_orbit_eV": 0.0, "states_at_fermi_level_with_spin_orbit_per_eV_per_atom": 0.19, "dimensions_of_bonding": 3, "is_polar": false, "nearest_neighbours_Å": {"Hf–Mn": 2.74, "Hf–Ga": 2.85}, "neighbours": {"Hf": "4 Mn at 2.74 Å, 4 Ga at 2.85 Å and 6 Hf (1 at 3.00, 4 at 3.24 and 1 at 3.41 Å)", "Mn": "8 Hf at 2.74 Å and 2 Ga at 3.20 Å", "Ga": "8 Hf at 2.85 Å, 2 Mn at 3.20 Å and 4 Ga at 3.24 Å"}, "shortest_distances_of_other_pairs_Å": {"Mn–Mn": 3.24}, "lowest_mixture_of_other_formulas": [{"formula": "Hf5Ga3", "space_group": "P6_3/mcm", "share_of_atoms": 0.5, "formation_energy_eV_per_atom": -0.513, "structure_is_from": "the Materials Project"}, {"formula": "HfMn2", "space_group": "P6_3/mmc", "share_of_atoms": 0.375, "formation_energy_eV_per_atom": -0.192, "structure_is_from": "the Materials Project"}, {"formula": "HfGa", "space_group": "I4_1/amd", "share_of_atoms": 0.125, "formation_energy_eV_per_atom": -0.604, "structure_is_by_analogy": true}], "energy_above_that_mixture_meV_per_atom": 115}, "structure": {"cell": {"a": 3.238, "c": 6.408}, "sites": [["Hf", "2g", 0, 0, 0.2343], ["Mn", "1c", 0.5, 0.5, 0], ["Ga", "1d", 0.5, 0.5, 0.5]], "relaxed_in": "r²SCAN", "before_relaxation": {"source": "a calculated one from the Alexandria database", "space_group": "P4/mmm", "cell": {"a": 3.243, "c": 6.494}, "sites": [["Hf", "2g", 0, 0, 0.2323], ["Mn", "1c", 0.5, 0.5, 0], ["Ga", "1d", 0.5, 0.5, 0.5]]}}, "notes_on_the_results": {"notes": ["The HfGa in the mixture lies 29 meV per atom below a measured form, which is in space group Pbcm (COD 1522450).", "This is the lowest state found from 11 collinear starts. With the two compared states relaxed and with the full k-points, this state lies 130 meV per Mn below parallel spins.", "Its electrons could fill whole bands, but these overlap the next by at least 0.80 eV."]}, "run_times": {"relaxation_and_ground_state": ["The learned potential PET-OMat, first guess at the structure, which DFT may not use (4 atoms): 10 s on 4 vCPUs (AMD EPYC).", "r²SCAN single point, 15 runs: from 6 s (4 atoms, 486 k-points, light settings) to 31 s (8 atoms, 256 k-points, spin-polarised, light settings) on 4 vCPUs (AMD EPYC), summing to 3.9 min.", "r²SCAN relaxation, 2 runs (4 atoms): 16 s (512 k-points, 6 steps) and 30 s (486 k-points, spin-polarised, 8 steps) on 4 vCPUs (AMD EPYC).", "r²SCAN relaxation, 3 runs: from 13 s (4 atoms, 3,150 k-points, 5 steps) to 28 s (4 atoms, 3,072 k-points, spin-polarised, 6 steps) on 16 vCPUs (AMD EPYC), summing to 62 s.", "r²SCAN single point, 3 runs (4 atoms, spin-polarised, light settings): from 11 s (486 k-points) to 16 s (432 k-points) on 4 vCPUs (AMD EPYC), summing to 41 s.", "r²SCAN single point with band energies (4 atoms, 648 k-points, bands at 277 k-points): 10 s on 4 vCPUs (AMD EPYC).", "r²SCAN single point with density of states (4 atoms, 1,944 k-points): 17 s on 4 vCPUs (AMD EPYC).", "r²SCAN+SOC single point with density of states (4 atoms, 1,944 k-points): 19 s on 16 vCPUs (AMD EPYC).", "Together these used 45 vCPU-minutes."]}}